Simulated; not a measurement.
{"formula": "Ca2Cu3", "space_group": "Cmce", "property": "plasma frequency and Fermi velocity", "method": {"name": "r²SCAN", "program": "The DFT code and BoltzTraP2 26.3.1", "known_error": "In our tests on 28 metals, its plasma frequencies missed the measured ones by 13% in the median and were mostly too high, most of all in the magnets Fe and FeSn, at 1.7 and 2.6 times the measured."}, "notes": ["BoltzTraP2 interpolated the bands from 1225 irreducible k-points. The sums over the Fermi surface are at 300 K, without spin–orbit coupling. The plasma frequency is Drude's, unscreened. All electrons are taken to have one mean free path λ, which isn't calculated. Correlations that make electrons heavier are left out."], "values": {"plasma_frequency_eV": 4.53, "rms_fermi_velocity_1e5_m_per_s": 5.74, "resistivity_times_mean_free_path_1e-16_ohm_m2": 14.7, "lowest_plasma_frequency_eV": 3.31, "highest_plasma_frequency_eV": 5.3, "resistivity_times_mean_free_path_along_best_axis_1e-16_ohm_m2": 11.5, "resistivity_times_mean_free_path_along_worst_axis_1e-16_ohm_m2": 24.1}, "structure": {"cell": {"a": 5.091, "b": 9.877, "c": 7.874}, "sites": [["Ca", "8f", 0, 0.1602, 0.4031], ["Cu", "4a", 0, 0, 0], ["Cu", "8e", 0.25, 0.413, 0.25]], "relaxed_in": "r²SCAN", "starting_structure": "a calculated one from the Alexandria database"}, "ground_state": {"method": "r²SCAN", "program": "dft", "energy_above_hull_meV_per_atom": 10, "magnetic_order": "none"}, "notes_on_the_results": {"notes": ["The plasma frequency is 5.30 eV along c, 4.73 along a and 3.31 along b, with a root mean square of 4.53. On their own k-mesh, these sums have 0.47 states per eV and atom at the Fermi level.", "The resistivity times λ is 11.5 × 10⁻¹⁶ Ω m² along c, 13.3 along a and 24.1 along b, with a harmonic mean of 14.7."]}, "run_times": {"this_property": ["r²SCAN single point with band energies, 8 runs (10 atoms, 240 k-points): from 11 s (bands at 75 k-points) to 20 s (bands at 320 k-points) on 16 vCPUs (AMD EPYC), summing to 2.3 min.", "BoltzTraP2, band interpolation and Boltzmann transport, 4 runs (10 atoms, 7 bands): from 4 s (75 irreducible k-points) to 10 s (1,225 irreducible k-points) on 4 vCPUs (AMD EPYC), summing to 24 s.", "Together these used 39 vCPU-minutes."]}}